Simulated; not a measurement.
{"formula": "La4Si2O7Se3", "space_group": "I4_1/amd", "property": "point defect", "of": {"defect": "F on O's site", "site": ["O", "32i", 0.1155, 0.1098, 0.0421]}, "method": {"name": "HSE06 supercell at one k-point, with the atoms held where r²SCAN left them after a search in PBEsol, and corrected for its size", "program": "VASP 6.6.1, with our DFT code for the band gap and the permittivities, and pydefect 0.10.1 for the correction"}, "notes": ["Only the nearest neighbours are listed, so longer bonds may be left out.", "The remaining notes are on the crystal's structure and ground state.", "The gap in r²SCAN is typically 20 to 30% too narrow, by our tests."], "caution": "Some of these results are doubtful; see the notes after them.", "values": {"host_band_gap_eV": 3.33, "stable_charges": [1, -1], "transition_levels": [{"charges": "+1/-1", "above_valence_band_eV": 2.65, "below_conduction_band_eV": 0.68}]}, "structure": {"origin_choice": 2, "cell": {"a": 12.307, "c": 14.75}, "sites": [["La", "16g", 0.1719, 0.4219, 0.875], ["La", "16h", 0, 0.0094, 0.3343], ["Si", "16h", 0, 0.1266, 0.0944], ["O", "8e", 0, 0.25, 0.1376], ["O", "16h", 0, 0.0274, 0.1698], ["O", "32i", 0.1155, 0.1098, 0.0421], ["Se", "4a", 0, 0.75, 0.125], ["Se", "4b", 0, 0.25, 0.375], ["Se", "16f", 0.3529, 0, 0]], "relaxed_in": "r²SCAN", "starting_structure": "a calculated one from the Materials Project"}, "ground_state": {"method": "r²SCAN", "program": "our DFT code", "energy_above_hull_meV_per_atom": 0, "magnetic_order": "none"}, "notes_on_the_results": {"notes": ["Charges from +1 to −1 were calculated, in a supercell of 64 atoms whose images lie 11.4 Å apart. There, at one mean-value k-point, away from Γ, VASP relaxed 13 defect structures with PBEsol, and then, with r²SCAN, the best at each charge that the defect held. A relaxation stops, often at its first step in the second functional, once it is predicted to gain under 4 meV more in the first or 8 meV in the second, and that gain is counted. One that runs out of steps may have up to 50 meV left. The size correction (after Kumagai and Oba) uses a static permittivity of 17.6 to 18.1 by axis. Of three sites it is on the one that is lowest at a charge of +1, by 0.20 and 1.02 eV in PBEsol. Its other charges were started only there, and on another site its levels may differ.", "VASP then ran HSE06 on three of the defect's structures and on the perfect cell, with the atoms held. Those are the states that were stable in r²SCAN or might become so, and the hybrid hasn't tested any other charge. The valence-band top is the perfect cell's highest level, moved by r²SCAN's step from its k-point to the true top, and the gap of 3.3 eV is HSE06's by our DFT code.", "As the Fermi level rises through the gap, the defect's charge goes from +1 to −1. (+1/−1) lies 2.65 eV above the valence-band top and 0.68 eV below the conduction-band bottom. It takes more than one electron at once (negative U), and there the charge 0 lies 0.48 eV higher.", "Counting from the valence-band top, the study from r²SCAN's energies, in the same gap, has (+1/−1) at 2.57 eV.", "At a charge of +1, it has 1 Si at 1.68 Å, where O had 1 Si at 1.63 Å. At a charge of −1, it has 3 La at 2.42 to 2.46 Å and 3 O at 2.62 to 2.95 Å, where O had 1 Si at 1.63 Å, 2 La at 2.55 to 2.59 Å and 3 O at 2.57 to 2.97 Å (of which 1 Si is now 3.14 Å away), and lies 0.4 Å off the site, and one Si atom has moved 1.1 Å away from the defect's site.", "Much of the conduction-band bottom lies on La, whose 4f levels r²SCAN misplaces, so the defect's levels are less sure than usual.", "HSE06 often makes so wide a gap too narrow, by a few tenths of an eV or, in the widest, by over 2 eV, so levels may lie further from one edge or both than is given, and one just inside the true gap may be missed."], "on_the_method": {"known_error": "Twenty donors' levels were 0.13 eV from measured ones on average, but the eight deeper than 0.1 eV were 0.3 off and the worst 1.2."}}, "run_times": {"this_property": ["Our DFT code, r²SCAN single point (64 atoms, 2×2×2 k-mesh): 23 s on 4 vCPUs (AMD EPYC).", "Our DFT code, HSE06 single point with band energies (64 atoms, 2×2×2 k-mesh, bands at 1 k-point): 14 min on 32 vCPUs (AMD EPYC).", "Our DFT code, r²SCAN single point with band energies (64 atoms, 16 k-points, bands at 4 k-points): 23 s on 16 vCPUs (AMD EPYC).", "Our DFT code, r²SCAN DFPT Γ-point phonons, permittivity and Born charges with their ground state (64 atoms, 16 k-points, further k-points of its own for the field's response): 5.2 min on 16 vCPUs (AMD EPYC).", "pydefect, finite-size charge corrections, 16 runs: 2 to 3 s each on 4 vCPUs, summing to 44 s.", "Its runs, timed or not, include those on the perfect crystal, and the semilocal search for the defect's structures."]}}